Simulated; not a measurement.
{"formula": "ZrMn6Ge6", "space_group": "P6/mmm", "property": "surface energy and work function", "of": {"face": "(0 0 0 1)", "termination": "half a plane of Ge, with Ge at 1.31 Å beneath it as cut"}, "method": {"name": "r²SCAN on a slab", "program": "dft", "known_error": "In our r²SCAN tests on four faces of Fe and Ni, work functions were 0.25 to 1.0 eV too low, and Fe's mean surface energy matched measurement; other magnets' are untested."}, "notes": ["The slab was started in the crystal's magnetic order, and no other was tried at the face.", "The surface stress is rough: in our test on one face of a metal, it went from 0.8 to 1.9 N/m with the mesh and the thickness.", "The moments are sizes, for each element's outermost atoms, however deep those lie. Each is within a sphere whose radius is about 0.4 of its atom's shortest bond, so a change in that bond at the face changes the value by that alone.", "The cut leaves half of one plane on each side, and a face that ends in a whole plane can have very different values.", "The cut breaks 26.6 Mn–Ge (2.51 Å) and 4.4 Ge–Ge (2.62 Å) bonds per nm², for the two new faces together.", "The slab is bare and stoichiometric. A learned potential (PET-OMat) chose its cut and starting positions, from which r²SCAN relaxed it. A reconstruction may have been missed, and no other thickness was tried.", "The remaining notes are on the crystal's structure and ground state.", "r²SCAN can give a metal moments that are too large, or that the real one lacks, and can choose the wrong order."], "values": {"surface_energy_J_per_m2": 1.62, "work_function_eV": 5.06, "tensile_surface_stress_averaged_over_directions_N_per_m": 0.7, "outer_atoms_move_out_from_slab_middle_A": {"Ge": 0.06}, "moment_within_spheres_of_topmost_atoms_μB": {"Mn": {"least": 2.47, "greatest": 3.17}}, "their_moment_within_spheres_in_the_crystal_μB": {"Mn": 2.44}}, "structure": {"cell": {"a": 5.104, "c": 8.147}, "sites": [["Zr", "1a", 0, 0, 0], ["Mn", "6i", 0.5, 0, 0.2499], ["Ge", "2c", "1/3", "2/3", 0], ["Ge", "2d", "1/3", "2/3", 0.5], ["Ge", "2e", 0, 0, 0.3393]], "relaxed_in": "r²SCAN", "starting_structure": "a measured one from the Crystallography Open Database", "slab": {"atoms": 52, "thickness_A": 16.3, "surface_cell": {"a": 5.1, "b": 8.84, "gamma": 90.0}}}, "ground_state": {"method": "r²SCAN", "program": "dft", "energy_above_hull_meV_per_atom": 4, "magnetic_order": "antiferromagnetic"}, "notes_on_the_results": {"notes": ["Another cut of this face gives 1.54 J/m², as the mean of its two sides."]}, "run_times": {"this_property": ["The learned potential PET-OMat, first guess at the structure, which DFT may not use (26 atoms): 10 s on 4 vCPUs (Intel Xeon).", "The learned potential PET-OMat, screening and relaxations of candidate slabs, 3 runs (at most 96 atoms): from 55 s (1 face) to 2.2 min (5 faces) on 16 vCPUs (AMD EPYC), summing to 4.5 min.", "r²SCAN relaxation in a fixed cell, 4 runs (spin-polarised, cell with vacuum): from 35 s (26 atoms, 64 k-points, 4 steps) to 4.7 min (78 atoms, 16 k-points, 6 steps) on 16 vCPUs (AMD EPYC), summing to 11 min.", "r²SCAN single point, 8 runs (spin-polarised): from 40 s (26 atoms, 484 k-points) to 4.1 min (78 atoms, 44 k-points, cell with vacuum) on 16 vCPUs (AMD EPYC), summing to 21 min.", "Together these used 9.8 vCPU-hours.", "These runs were for 4 cuts of its faces together."]}}